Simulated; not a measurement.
{"formula": "Mg2Ge", "space_group": "Fm-3m", "property": "band gap's change with temperature", "method": {"name": "the non-adiabatic theory of Allen, Heine and Cardona, with r²SCAN's electrons and harmonic phonons from displaced atoms in a supercell, and a learned potential's thermal expansion", "program": "VASP 6.6.1, with our DFT code for the Born charges, the electronic permittivity and the expansion's effect on the gap; UPET 0.3.1 for the learned potentials; phonopy 4.13.0 to test the phonons; and our own scripts for the force constants, the longest polar waves, Fröhlich's estimate and the expansion", "known_error": "In our tests on tetrahedral group IV, III–V and II–VI semiconductors, 12 slopes near 300 K were typically 12% off measurement, mostly too gentle, and 15 zero-point shifts 40% off (most against the values in Miglio et al., arXiv:2011.12765), mostly too large in size, but other crystals may err far more: in LiH the method missed nearly all of the gap's measured fall from 0 to 300 K."}, "notes": ["Each shift, and each change of the cell, is from the static crystal, whose atoms are at rest. A band edge's shift is positive upward in energy. The edges' wave vectors are the ground state's, and a real or warm crystal may order its valleys otherwise. Excitons, spin–orbit coupling and the phonons' anharmonicity are left out.", "The thermal expansion is by the quasi-harmonic approximation to first order, in the learned potential PET-OMAD, on a structure that the potential relaxed and DFT didn't. Its strains are put on the cell that is given, and DFT gives their effect on the gap.", "Such potentials' expansions are typically 10 to 20% off measurement, and sometimes far more.", "The phonons were calculated in one supercell, of 48 atoms and with one wave vector for its electrons, and interpolated to a mesh of 28×28×28, with a correction for longer polar waves.", "Fröhlich's binding, αħω, is what the field of the polar phonons alone would give a carrier at its band edge, and is only for comparison. Its mass is the square of the mean of √m over directions and over the edge's bands, a polar phonon's energy from the edge.", "The gap at 300 K is the ground state's gap plus the shift, so it has that gap's error."], "caution": "The crystal's structure or ground state is in some doubt; see the notes after the results.", "values": {"slope_at_300_K_meV_per_K": -0.13, "zero_point_shift_meV": -32, "shift_at_300_K_meV": -57, "change_from_0_to_300_K_meV": -25, "band_gap_at_300_K_in_r²SCAN_eV": 0.38, "by_vibrations_at_a_fixed_lattice": {"slope_at_300_K_meV_per_K": -0.17, "zero_point_shift_meV": -38, "shift_at_300_K_meV": -71}, "by_thermal_expansion": {"slope_at_300_K_meV_per_K": 0.04, "zero_point_shift_meV": 6, "shift_at_300_K_meV": 14}, "valence_edge_at_a_fixed_lattice": {"at": "Γ", "slope_at_300_K_meV_per_K": 0.04, "zero_point_shift_meV": 12, "shift_at_300_K_meV": 20}, "conduction_edge_at_a_fixed_lattice": {"at": "X", "slope_at_300_K_meV_per_K": -0.13, "zero_point_shift_meV": -26, "shift_at_300_K_meV": -51}, "frohlich_coupling": {"hole": 0.35, "electron": 0.26}, "frohlich_binding_meV": {"hole": 12, "electron": 9}, "frohlich_mass_m_e": {"hole": 0.48, "electron": 0.26}, "mean_electronic_permittivity": 13.0, "mean_static_permittivity": 19.5, "mean_polar_phonon_meV": 34, "mean_phonon_meV": 24, "rms_displacement_along_one_axis_pm": {"Mg": {"0 K": 6.0, "300 K": 10.0}, "Ge": {"0 K": 4.2, "300 K": 8.3}}, "volume_change_in_a_learned_potential_percent": {"0 K": 0.77, "300 K": 1.81}}, "measured": ["The measured band gap is 0.57 eV, an indirect gap, extrapolated to 0 K, by optical absorption, on a single crystal, taken here to be of the form with space group Fm-3m (Lott and Lynch, Physical Review, 1966).", "The measured slope of the gap with temperature is −0.18 meV/K, at the higher temperatures up to 300 K, by optical absorption, on a single crystal (Lott and Lynch, Physical Review, 1966).", "A measured gap includes the effects of vibrations and of spin–orbit coupling, which usually narrow it, and an optical one is lower again by the exciton's binding. Where the gap is indirect, a value that isn't said to be direct or indirect may be the lowest direct gap.", "Measured: band gap 0.57 eV (CaF2 type, indirect, optical).", "Measured: band gap 0.54 eV (polycrystal).", "Measured: band gap 0.57 eV.", "Measured: electronic permittivity 13.9.", "Measured: static permittivity 21.7."], "structure": {"cell": {"a": 6.367}, "sites": [["Mg", "8c", 0.25, 0.25, 0.25], ["Ge", "4a", 0, 0, 0]], "relaxed_in": "r²SCAN", "starting_structure": "a measured one from the Crystallography Open Database"}, "ground_state": {"method": "r²SCAN", "program": "our DFT code", "energy_above_hull_meV_per_atom": 0, "band_gap_eV": 0.44, "magnetic_order": "none"}, "notes_on_the_results": {"notes": ["A second learned potential, PET-MAD, gives its own expansion, likewise of a structure that it relaxed, which moves the gap by +6 meV at 0 K and +14 meV at 300 K, with a slope of +0.036 meV/K.", "Halving that mesh moves the shifts at 0 and 300 K by 4 and 2 meV, and the slope by 0.01 meV/K.", "In VASP's runs for the vibrations, the gap between the wave vectors of the ground state's edges is 0.43 eV before any shift.", "The remaining notes are on the crystal's structure and ground state.", "In r²SCAN, a gap as narrow as this crystal's is often half the real one, or less."]}, "run_times": {"this_property": ["Our DFT code, r²SCAN single point, 8 runs (3 atoms): from 2 s (6×6×6 k-mesh) to 6 s (8×8×8 k-mesh) on 4 vCPUs (Intel Xeon), summing to 22 s.", "Our DFT code, r²SCAN DFPT permittivity and Born charges with their ground state (3 atoms, 6×6×6 k-mesh, 8×8×8 k-mesh for the field's response in a reduced basis): 30 s on 4 vCPUs (Intel Xeon).", "The learned potential PET-OMAD, relaxation, and quasi-harmonic phonons in supercells (3-atom unit cell): 31 s on 4 vCPUs (AMD EPYC).", "Our DFT code, r²SCAN single point with band energies, 7 runs (3 atoms, 7×7×7 k-mesh, bands at 32 k-points): 3 to 5 s each on 4 vCPUs (Intel Xeon), summing to 24 s.", "The learned potential PET-MAD, relaxation, and quasi-harmonic phonons in supercells (3-atom unit cell): 32 s on 4 vCPUs (AMD EPYC)."]}}